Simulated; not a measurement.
{"material": "GaN with In on 4.17% of the cation sites, stress-free", "series": ["GaN with 2 X on cation sites, in a cell of 48 formula units, stress-free: the element X changes", "Wurtzites with 2 In on cation sites, in a cell of 48 formula units, stress-free: the host changes", "GaN with n In on cation sites, in a cell of 48 formula units, stress-free: the number n changes"], "method": "Plane-wave PAW DFT in our DFT code, with static nuclei, in a neutral periodic cell of 48 formula units, Ga46In2N48. Structures were searched with the learned potential PET-MAD, which also proposed the steps, and relaxed on r²SCAN+rVV10's forces at the k-point (¼, ¼, ¼). Values in r²SCAN, PBEsol and LDA are each relaxed again in that functional, on its own lattice, and HSE06's are single points on the r²SCAN+rVV10 structures. Energies, gaps and charges are taken on four k-points that include Γ, after a search for lower electronic states, which also tries spin in the main method, and in the others if the gap is narrow. A gap is between the last filled and the first empty level there, a defect's included. The smooth cutoff is centred at 570 eV, or 510 eV in HSE06. The cell's size and c/a are free, and it keeps its hexagonal shape. The cations are in one fixed quasi-random arrangement. Coordinations are Hoppe's effective ones, with their weighted bond lengths. The dopants' and vacancies' sites aren't searched again in the reversed state, so it can differ in energy. Uniform reversal is a climbing elastic band on which the columns of atoms along c are held in step. The atoms are otherwise free. A barrier is its top over the starting state. That top wasn't tested for a second unstable direction, so a lower way may lie beside it. The polarisation is half the charge that a reversal moves along c, by Berry phases. Those phases, and the images' and the reversed state's energies, are at (¼, ¼, ¼). The steepest slope is the field along c at which the band's own path would run downhill throughout. Nothing is relaxed in a field, so it only estimates the intrinsic coercive field. Real films switch by nuclei and moving walls, at lower fields. The free path holds no atoms, and its barrier depends on the cell's size. It was searched with PET-MAD, on which its way between the saddles rests. The other methods have only the saddle that is highest in the main one.", "known_errors": ["The checks against measurements give mean differences, for r²SCAN+rVV10 unless another method is named. Our marks were set beforehand. A value's is in brackets, and changes between compositions or stresses have to be within 50% of their size, with 80% going the right way.", "The polarisation, against the remanent one of AlScN, AlBN, AlYN, AlGdN, GaScN and ZnMgO films: 7% off on 15 values (mark 10%); the changes are 37% off; 6 of 6 go the right way. This met our marks.", "The steepest slope of a uniform reversal's energy against its polarisation, in stress-free cells, against alloy films' coercive fields: 4.0 times as large on 9 values (mark 50%). This missed our marks. In clamped AlScN it's 6 times. Films switch by nuclei and moving walls.", "That slope's relative changes, against those of coercive fields: the changes are 39% off; 12 of 14 go the right way. This met our marks.", "Barriers have no measured values. Other dopants weren't checked, nor the effects of vacancies.", "VASP's r²SCAN+rVV10 differs by 1% on 6 barriers (of 228 meV per formula unit on average).", "In undoped crystals, on 24 barriers (of 409 meV per formula unit on average), the differences from the RPA are 3% for r²SCAN+rVV10, 4% for r²SCAN, 8% for PBEsol, 4% for LDA and 2% for HSE06.", "The free path is searched twice, the second time harder, and the lower sound one is kept. ", "Our DFT code warns that the Berry phases' mesh is coarse, but 2×2×4 k-points changed 7 polarisations by 0.2% at most.", "Another quasi-random arrangement of the dopants changed 12 uniform barriers by 4% on average, and 19 meV per formula unit at most."], "starting_state": {"r²SCAN+rVV10": {"a_A": 3.192, "c_A": 5.196, "c_over_a": 1.628, "mean_u": 0.3768, "least_and_most_buckling_of_a_column_A": [0.55, 0.66], "volume_per_cation_site_A3": 22.92, "by_element": {"Ga": {"coordination": 4.0, "bond_A": 1.946, "bader_charge_e": 1.67}, "In": {"coordination": 4.0, "bond_A": 2.11, "bader_charge_e": 1.58}, "N": {"coordination": 4.0, "bond_A": 1.95, "bader_charge_e": -1.66}}}, "gap_eV": {"r²SCAN+rVV10": 2.21, "HSE06": 3.09}}, "uniform_reversal": {"by the layered hexagonal structure": {"motion": "Each buckled layer flattens, and buckles the other way.", "barrier_meV_per_formula_unit": {"r²SCAN+rVV10": 483.2, "r²SCAN": 488.4, "PBEsol": 462.0, "LDA": 480.6, "HSE06": 483.7}, "polarisation_uC_per_cm2": {"r²SCAN+rVV10": 132.9, "r²SCAN": 132.2, "PBEsol": 132.5, "LDA": 135.3}, "steepest_slope_as_a_field_there_and_back_MV_per_cm": {"r²SCAN+rVV10": [40.3, 40.2], "r²SCAN": [38.4, 38.3], "PBEsol": [38.7, 38.7], "LDA": [40.7, 40.7]}, "reversed_state's_energy_meV_per_formula_unit": {"r²SCAN+rVV10": 0.0, "r²SCAN": 0.0, "PBEsol": 0.0, "LDA": 0.0}, "r²SCAN+rVV10": {"anions'_mean_travel_against_the_cations_A": 1.28, "effective_charge_of_an_anion_over_that_travel_e": -2.97, "images": {"charge_switched_uC_per_cm2": [0.0, 6.8, 17.9, 36.8, 63.8, 96.5, 132.9, 169.3, 202.0, 229.0, 247.9, 259.0, 265.8], "energy_meV_per_formula_unit": [0.0, 24.8, 89.0, 189.0, 318.6, 435.6, 483.9, 435.7, 318.7, 188.8, 88.9, 24.8, 0.0], "largest_force_left_eV_per_A": 0.03}}, "top": {"r²SCAN+rVV10": {"a_A": 3.317, "c_A": 4.725, "c_over_a": 1.424, "mean_u": 0.5, "least_and_most_buckling_of_a_column_A": [0.0, 0.0], "volume_per_cation_site_A3": 22.52, "by_element": {"Ga": {"coordination": 3.5, "bond_A": 1.935, "bader_charge_e": 1.71}, "In": {"coordination": 4.2, "bond_A": 2.126, "bader_charge_e": 1.65}, "N": {"coordination": 3.4, "bond_A": 1.94, "bader_charge_e": -1.7}}}, "gap_eV": {"r²SCAN+rVV10": 1.8, "HSE06": 2.63}}}}, "lowest_free_path_found": {"search": "PET-MAD relaxed 10 paths, towards 1 reversed state. The one that was kept, by its r²SCAN+rVV10 top, began as the route by the layered hexagonal structure, taken by single columns. It has 21 high summits in PET-MAD, of which r²SCAN+rVV10 refined 1.", "barrier_meV_per_formula_unit": {"r²SCAN+rVV10": 119.2, "r²SCAN": 112.5, "PBEsol": 111.7, "LDA": 119.8, "HSE06": 108.5}, "r²SCAN+rVV10": {"barrier_eV_per_cell": 5.72, "barrier_over_the_lowest_uniform_one": 0.25, "columns_at_the_top": {"under a fifth of the way": 7, "on their way": 1, "over four fifths of the way": 16}}, "top": {"r²SCAN+rVV10": {"a_A": 3.204, "c_A": 5.292, "c_over_a": 1.651, "mean_u": 0.5464, "least_and_most_buckling_of_a_column_A": [-0.69, 0.68], "volume_per_cation_site_A3": 23.53, "by_element": {"Ga": {"coordination": 3.9, "bond_A": 1.942, "bader_charge_e": 1.67}, "In": {"coordination": 4.0, "bond_A": 2.103, "bader_charge_e": 1.6}, "N": {"coordination": 3.9, "bond_A": 1.946, "bader_charge_e": -1.67}}}, "gap_eV": {"r²SCAN+rVV10": 2.07, "HSE06": 2.94}}}, "changes": {"from": "GaN, stress-free", "the barrier to uniform reversal by the layered hexagonal structure, in meV per formula unit": {"r²SCAN+rVV10": -7.0, "r²SCAN": -7.0, "PBEsol": -6.1, "LDA": -6.4, "HSE06": -6.0, "methods_agree_on_the_sign": "yes"}, "the barrier on the lowest free path found, in meV per formula unit": {"r²SCAN+rVV10": -7.0, "r²SCAN": -7.5, "PBEsol": -6.8, "LDA": -6.8, "HSE06": -7.9, "methods_agree_on_the_sign": "yes"}, "the polarisation that reverses by the layered hexagonal structure, in μC/cm²": {"r²SCAN+rVV10": -1.3, "r²SCAN": -1.3, "PBEsol": -1.2, "LDA": -1.3, "methods_agree_on_the_sign": "yes"}}, "r²SCAN+rVV10_structure_at_the_top_by_the_layered_hexagonal_structure": {"cell_A": [[9.952, 0.0, 0.0], [0.0, 11.492, 0.0], [0.0, 0.0, 9.45]], "fractional_positions": {"Ga": "0.0004 0.0006 0.9682; 0.1661 0.2513 0.9681; 0.0018 0.1671 0.2174; 0.1663 0.4182 0.2183; 0.9976 0.0005 0.4700; 0.1644 0.2545 0.4702; 0.0004 0.1668 0.7209; 0.1662 0.4174 0.7201; 0.9996 0.4998 0.9675; 0.1664 0.7489 0.9672; 0.0024 0.6662 0.2184; 0.1647 0.9149 0.2157; 0.9982 0.4996 0.4710; 0.1642 0.7460 0.4710; 0.9996 0.6661 0.7202; 0.1650 0.9156 0.7220; 0.3326 0.0006 0.9683; 0.5001 0.2500 0.9681; 0.3315 0.1691 0.2163; 0.4979 0.4133 0.2182; 0.5021 0.2533 0.4702; 0.3329 0.1689 0.7219; 0.4999 0.4166 0.7203; 0.3333 0.4998 0.9674; 0.4985 0.7502 0.9655; 0.3303 0.6663 0.2178; 0.4990 0.9193 0.2154; 0.3334 0.5001 0.4710; 0.5009 0.7473 0.4730; 0.3329 0.6661 0.7206; 0.5015 0.9164 0.7229; 0.6671 0.0005 0.9678; 0.8337 0.2492 0.9683; 0.6666 0.1665 0.2174; 0.8356 0.4121 0.2182; 0.6697 0.0004 0.4706; 0.8337 0.2484 0.4701; 0.6667 0.1668 0.7210; 0.8338 0.4153 0.7202; 0.6671 0.4977 0.9664; 0.8350 0.7511 0.9663; 0.8358 0.9206 0.2174; 0.6685 0.4976 0.4721; 0.8352 0.7518 0.4727; 0.6674 0.6661 0.7201; 0.8336 0.9177 0.7212", "In": "0.3328 0.0005 0.4694; 0.6672 0.6661 0.2190", "N": "0.0015 0.0024 0.2153; 0.1660 0.2519 0.2162; 0.0015 0.1665 0.4711; 0.1650 0.4195 0.4674; 0.0006 0.0005 0.7229; 0.1658 0.2515 0.7221; 0.0001 0.1672 0.9672; 0.1668 0.4178 0.9709; 0.9985 0.5001 0.2173; 0.1665 0.7485 0.2161; 0.9985 0.6643 0.4731; 0.1535 0.9091 0.4669; 0.9999 0.4994 0.7212; 0.1664 0.7496 0.7221; 0.9994 0.6661 0.9655; 0.1666 0.9159 0.9709; 0.3315 0.0021 0.2152; 0.4990 0.2481 0.2163; 0.3328 0.1809 0.4715; 0.5010 0.4185 0.4721; 0.3324 0.0003 0.7226; 0.5011 0.2500 0.7221; 0.3327 0.1673 0.9668; 0.4989 0.4167 0.9663; 0.3341 0.5002 0.2211; 0.4871 0.7564 0.2157; 0.3330 0.6668 0.4732; 0.5129 0.9103 0.4727; 0.3329 0.4993 0.7173; 0.5003 0.7492 0.7229; 0.3328 0.6655 0.9651; 0.4997 0.9174 0.9655; 0.6669 0.9998 0.2152; 0.8350 0.2471 0.2210; 0.6658 0.1665 0.4673; 0.8340 0.4147 0.4722; 0.6672 0.0012 0.7233; 0.8331 0.2488 0.7174; 0.6671 0.1673 0.9711; 0.8342 0.4151 0.9663; 0.6672 0.4857 0.2169; 0.8465 0.7576 0.2215; 0.6685 0.6645 0.4732; 0.8335 0.9181 0.4723; 0.6673 0.4993 0.7216; 0.8334 0.7507 0.7175; 0.6676 0.6664 0.9658; 0.8336 0.9170 0.9663"}}, "run_times": ["one route's r²SCAN+rVV10 relaxations and elastic bands in our DFT code, with starts and steps from PET-MAD (96 atoms): 879 s on 4 vCPUs (AMD EPYC).", "a search for paths with PET-MAD, and its r²SCAN+rVV10 saddles in our DFT code (96 atoms): 2,425 s on 8 vCPUs (AMD EPYC).", "a search for paths with PET-MAD, and its r²SCAN+rVV10 saddles in our DFT code (96 atoms): 4,946 s on 16 vCPUs (AMD EPYC).", "r²SCAN+rVV10 single points in our DFT code, with a search for lower electronic states and Bader charges (96 atoms): 332 s on 16 vCPUs (AMD EPYC).", "the phases, bands and saddle relaxed again in r²SCAN, in our DFT code, with steps from PET-MAD (96 atoms): 742 s on 8 vCPUs (AMD EPYC).", "r²SCAN single points in our DFT code, with a search for lower electronic states (96 atoms): 71 s on 16 vCPUs (AMD EPYC).", "the phases, bands and saddle relaxed again in PBEsol, in our DFT code, with steps from PET-MAD (96 atoms): 476 s on 8 vCPUs (AMD EPYC).", "PBEsol single points in our DFT code, with a search for lower electronic states (96 atoms): 102 s on 16 vCPUs (AMD EPYC).", "the phases, bands and saddle relaxed again in LDA, in our DFT code, with steps from PET-MAD (96 atoms): 449 s on 8 vCPUs (AMD EPYC).", "LDA single points in our DFT code, with a search for lower electronic states (96 atoms): 100 s on 16 vCPUs (AMD EPYC).", "HSE06 single points in our DFT code, with a search for lower electronic states (96 atoms): 62 s on one H100.", "r²SCAN+rVV10 single points in our DFT code, with a search for lower electronic states and Berry phases (96 atoms): 146 s on 8 vCPUs (AMD EPYC).", "r²SCAN single points in our DFT code, with a search for lower electronic states and Berry phases (96 atoms): 112 s on 16 vCPUs (AMD EPYC).", "PBEsol single points in our DFT code, with a search for lower electronic states and Berry phases (96 atoms): 100 s on 16 vCPUs (AMD EPYC).", "LDA single points in our DFT code, with a search for lower electronic states and Berry phases (96 atoms): 59 s on 16 vCPUs (AMD EPYC)."]}